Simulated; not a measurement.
{"material": "amorphous HfO₂ on Ge", "family": "amorphous insulators on silicon, germanium and other cubic channels", "design": {"channel": "Ge", "host": "Hf", "guest": null, "share": 0.1, "nitrogen": 0}, "what": "one periodic stack of amorphous HfO₂ and Ge(001), with two interfaces", "formula": "Hf41Ge88O98", "method": "A stack is periodic, with two abrupt interfaces on Ge(001), and has no native oxide, interlayer, hydrogen or fixed charge. The insulator has just enough extra anions to take the electrons of the faces' cut bonds. The insulator was melted and quenched between the faces by the learned potential PET-MAD, with every mass set to 25 u, under restraints that keep the channel whole, its back bonds free of anions, the anions apart and the film unpolarised. Then r²SCAN relaxed it for up to about eight steps at one k-point, with the channel's inner planes held, and lined up the two sides by the potentials at their atoms. The insulator's edges are medians over 6 cells of the glass alone, which PET-MAD quenched and r²SCAN relaxed. They are from PBE0 with 1/ε∞ of exact exchange, in one snapshot of PET-MAD's zero-point and 300 K vibrations. The channel's edges are HSE06's at r²SCAN's lattice, with the valence edge raised as spin–orbit coupling raises r²SCAN's. The code is our DFT code, but for the channel's lattice and spin–orbit shift and the glass's ε∞, which are VASP's.", "check_against_measurements": {"summary": "This method failed its check, against internal photoemission from one group on 12 channels and photoemission from seven groups on silicon. Between channels, a change in the insulator's conduction edge over the channel's valence edge was 0.68 eV off (root mean square), where 0.5 was allowed and predicting no change gives 0.70. A change of insulator was 0.69 eV off for electrons, against 0.64, and 0.87 for holes, against 0.92. Without silica, both were about twice as far off as predicting no change. Against internal photoemission, the conduction edges of insulators other than silica lay 0.5 eV too low on silicon, on average, and 0.5 eV too high on germanium. Barriers for holes were 0.7 eV too high on average, and Al₂O₃'s and HfO₂'s on silicon 0.9 to 2.3 eV too high. Nine of the alloy channels weren't compared, SiGe among them. The channel's gap, which the barrier for electrons subtracts, is unchecked, as are the density, the permittivity and the bonds.", "properties": {}}, "caveats": ["The potential feels no long-range field, and it sets where the ions near the interface end up, and so the interface's dipole. Melting eight pairs again in r²SCAN moved their mean barriers by up to 0.7 eV, and the standard errors leave that out.", "A stack has a gap if r²SCAN gives it over 0.3 eV at its one k-point. The others are averaged in, and the mean is unsound if they are the majority.", "By our own rule, a cell is partly crystallised if its cations' strongest Bragg peak is over half a perfect crystal's. Glassy ones have 0.15 to 0.4 of it, and some lie between.", "The hybrid's gaps of these glasses can miss those of real films by about 2 eV either way. Silica's is 9.9 eV against a measured 8.9 (Afanas'ev and Stesmans, 2000)."], "against_photoemission": "In this design's mean, the insulator's conduction edge over the channel's valence edge is 0.64 eV above one group's measured value, and the barrier for holes is within 0.1 eV of what follows from that group's gap of the insulator.", "this_stack": {"electron_barrier_ev": 2.365, "hole_barrier_ev": 3.25, "r2scan_gap_at_one_k_point_ev": 0.742}, "mean_of_all_stacks": {"electron_barrier_ev": 2.696, "hole_barrier_ev": 2.919, "percent_with_a_gap": 90.0}, "partly_crystallised": false, "strongest_bragg_peak_of_the_cations": 0.309, "mean_atom_of_the_channel_faces": {"bonds_to_insulator_anions": 2.062, "bonds_to_insulator_cations": 0.0, "bonds_along_the_face": 0.0, "share_with_under_four_bonds": 0.0}, "largest_force_left_ev_angstrom": 0.198, "quench_ps": 13.8, "structure_from_learned_potential": {"lattice_angstrom": [[11.361, 0.0, 0.0], [0.0, 11.361, 0.0], [0.0, 0.0, 31.883]], "sites_fractional": [["Ge", 0.0196, 0.0336, 0.4457], ["Ge", 0.2369, 0.229, 0.4446], ["Ge", 0.0144, 0.471, 0.4527], ["Ge", 0.2633, 0.7883, 0.4539], ["Ge", 0.4913, 0.9769, 0.4459], ["Ge", 0.7922, 0.2786, 0.4449], ["Ge", 0.5074, 0.5375, 0.4527], ["Ge", 0.7226, 0.7392, 0.449], ["Ge", 0.1316, 0.3708, 0.3993], ["Ge", 0.383, 0.1231, 0.4028], ["Ge", 0.1247, 0.8827, 0.4044], ["Ge", 0.3685, 0.6389, 0.4054], ["Ge", 0.6267, 0.3862, 0.4091], ["Ge", 0.8838, 0.1362, 0.3973], ["Ge", 0.6246, 0.8691, 0.3985], ["Ge", 0.8845, 0.6243, 0.4114], ["Ge", 0.0061, 0.2549, 0.3535], ["Ge", 0.2527, 0.0016, 0.3578], ["Ge", 0.0001, 0.7502, 0.361], ["Ge", 0.2539, 0.5053, 0.3586], ["Ge", 0.5066, 0.2559, 0.3603], ["Ge", 0.752, 0.0027, 0.3574], ["Ge", 0.4954, 0.7489, 0.356], ["Ge", 0.7545, 0.5053, 0.3611], ["Ge", 0.125, 0.125, 0.3118], ["Ge", 0.375, 0.375, 0.3118], ["Ge", 0.125, 0.625, 0.3118], ["Ge", 0.375, 0.875, 0.3118], ["Ge", 0.625, 0.125, 0.3118], ["Ge", 0.875, 0.375, 0.3118], ["Ge", 0.625, 0.625, 0.3118], ["Ge", 0.875, 0.875, 0.3118], ["Ge", 0.0, 0.0, 0.2672], ["Ge", 0.25, 0.25, 0.2672], ["Ge", 0.0, 0.5, 0.2672], ["Ge", 0.25, 0.75, 0.2672], ["Ge", 0.5, 0.0, 0.2672], ["Ge", 0.75, 0.25, 0.2672], ["Ge", 0.5, 0.5, 0.2672], ["Ge", 0.75, 0.75, 0.2672], ["Ge", 0.125, 0.375, 0.2227], ["Ge", 0.375, 0.125, 0.2227], ["Ge", 0.125, 0.875, 0.2227], ["Ge", 0.375, 0.625, 0.2227], ["Ge", 0.625, 0.375, 0.2227], ["Ge", 0.875, 0.125, 0.2227], ["Ge", 0.625, 0.875, 0.2227], ["Ge", 0.875, 0.625, 0.2227], ["Ge", 0.0, 0.25, 0.1782], ["Ge", 0.25, 0.0, 0.1782], ["Ge", 0.0, 0.75, 0.1782], ["Ge", 0.25, 0.5, 0.1782], ["Ge", 0.5, 0.25, 0.1782], ["Ge", 0.75, 0.0, 0.1782], ["Ge", 0.5, 0.75, 0.1782], ["Ge", 0.75, 0.5, 0.1782], ["Ge", 0.125, 0.125, 0.1336], ["Ge", 0.375, 0.375, 0.1336], ["Ge", 0.125, 0.625, 0.1336], ["Ge", 0.375, 0.875, 0.1336], ["Ge", 0.625, 0.125, 0.1336], ["Ge", 0.875, 0.375, 0.1336], ["Ge", 0.625, 0.625, 0.1336], ["Ge", 0.875, 0.875, 0.1336], ["Ge", 0.9948, 0.0048, 0.0876], ["Ge", 0.2578, 0.2371, 0.0884], ["Ge", 0.0012, 0.4985, 0.0914], ["Ge", 0.2515, 0.7461, 0.0886], ["Ge", 0.5029, 0.9975, 0.087], ["Ge", 0.7503, 0.2421, 0.0851], ["Ge", 0.5063, 0.4946, 0.0868], ["Ge", 0.7495, 0.7455, 0.0884], ["Ge", 0.1126, 0.356, 0.0519], ["Ge", 0.3795, 0.113, 0.038], ["Ge", 0.1182, 0.8715, 0.0479], ["Ge", 0.3755, 0.6168, 0.0439], ["Ge", 0.6207, 0.3604, 0.0388], ["Ge", 0.8636, 0.1075, 0.036], ["Ge", 0.6243, 0.8659, 0.0424], ["Ge", 0.8731, 0.6134, 0.0465], ["Ge", 0.9818, 0.2614, 0.9994], ["Ge", 0.2494, 0.9674, 0.9983], ["Ge", 0.9895, 0.7492, 0.0052], ["Ge", 0.2645, 0.4533, 0.0128], ["Ge", 0.5218, 0.2162, 0.9883], ["Ge", 0.7678, 0.938, 0.9878], ["Ge", 0.4752, 0.764, 0.9995], ["Ge", 0.7756, 0.4694, 0.0], ["O", 0.1723, 0.491, 0.7498], ["Hf", 0.233, 0.8353, 0.8981], ["O", 0.4598, 0.3044, 0.7458], ["O", 0.2978, 0.6714, 0.9148], ["O", 0.8851, 0.3726, 0.9757], ["O", 0.1867, 0.9772, 0.9466], ["O", 0.7313, 0.0703, 0.7692], ["O", 0.4032, 0.9225, 0.9044], ["Hf", 0.9182, 0.0383, 0.6804], ["O", 0.1971, 0.7595, 0.5033], ["O", 0.7228, 0.0425, 0.5616], ["Hf", 0.2482, 0.7588, 0.786], ["O", 0.2411, 0.1958, 0.9042], ["Hf", 0.7767, 0.013, 0.5036], ["O", 0.5697, 0.2285, 0.6643], ["O", 0.7025, 0.9396, 0.9347], ["O", 0.298, 0.8158, 0.8422], ["Hf", 0.8706, 0.3161, 0.6954], ["Hf", 0.5385, 0.0321, 0.5543], ["Hf", 0.3402, 0.4706, 0.775], ["O", 0.6263, 0.5462, 0.6896], ["Hf", 0.977, 0.8073, 0.75], ["Hf", 0.1571, 0.728, 0.5624], ["O", 0.2496, 0.8179, 0.6042], ["O", 0.1982, 0.4548, 0.9616], ["O", 0.2892, 0.2914, 0.4911], ["O", 0.1904, 0.4026, 0.6671], ["O", 0.5741, 0.2051, 0.5824], ["O", 0.7368, 0.5362, 0.9513], ["O", 0.0764, 0.1159, 0.6734], ["O", 0.7197, 0.3073, 0.8985], ["Hf", 0.765, 0.6333, 0.7177], ["O", 0.7082, 0.4795, 0.8451], ["O", 0.342, 0.6509, 0.6622], ["O", 0.4382, 0.4175, 0.6442], ["O", 0.8909, 0.3123, 0.7964], ["O", 0.4668, 0.4618, 0.823], ["O", 0.5016, 0.0677, 0.7796], ["O", 0.3158, 0.3643, 0.58], ["Hf", 0.4186, 0.2461, 0.6131], ["Hf", 0.673, 0.8826, 0.6729], ["O", 0.9961, 0.7462, 0.5843], ["Hf", 0.4893, 0.6811, 0.7012], ["O", 0.4158, 0.5107, 0.4971], ["O", 0.6711, 0.5729, 0.774], ["O", 0.6385, 0.766, 0.7239], ["O", 0.638, 0.2783, 0.8071], ["Hf", 0.1864, 0.2233, 0.696], ["O", 0.8955, 0.1581, 0.7277], ["O", 0.8988, 0.3737, 0.4698], ["Hf", 0.0562, 0.515, 0.6939], ["Hf", 0.6424, 0.0232, 0.8208], ["O", 0.016, 0.5022, 0.816], ["O", 0.6178, 0.6378, 0.4711], ["Hf", 0.1343, 0.0327, 0.8142], ["O", 0.5737, 0.0492, 0.8799], ["O", 0.3022, 0.081, 0.8316], ["O", 0.124, 0.9607, 0.8729], ["O", 0.8985, 0.0936, 0.9281], ["Hf", 0.7371, 0.124, 0.9122], ["O", 0.8478, 0.2015, 0.6454], ["O", 0.8863, 0.8387, 0.9772], ["O", 0.947, 0.9997, 0.4928], ["Hf", 0.8988, 0.1306, 0.794], ["O", 0.0193, 0.1441, 0.8513], ["O", 0.7841, 0.0938, 0.8473], ["Hf", 0.3157, 0.3475, 0.9269], ["Hf", 0.0689, 0.1046, 0.9106], ["O", 0.8352, 0.9334, 0.6334], ["O", 0.7547, 0.1755, 0.4831], ["O", 0.4283, 0.5229, 0.7253], ["O", 0.304, 0.6051, 0.8124], ["Hf", 0.9786, 0.6523, 0.84], ["O", 0.4466, 0.2331, 0.8521], ["O", 0.6558, 0.152, 0.9686], ["Hf", 0.1317, 0.5758, 0.9212], ["O", 0.3512, 0.8523, 0.9859], ["O", 0.5686, 0.0265, 0.492], ["O", 0.1237, 0.622, 0.6476], ["O", 0.3902, 0.073, 0.5903], ["O", 0.2533, 0.3274, 0.7982], ["O", 0.3806, 0.8847, 0.4685], ["O", 0.5305, 0.9875, 0.7067], ["Hf", 0.5667, 0.8513, 0.9011], ["O", 0.9789, 0.5093, 0.8986], ["O", 0.816, 0.6533, 0.8692], ["O", 0.0828, 0.1777, 0.779], ["Hf", 0.1994, 0.7755, 0.6699], ["Hf", 0.7429, 0.4033, 0.7828], ["Hf", 0.4109, 0.9038, 0.6176], ["Hf", 0.5354, 0.3935, 0.6959], ["O", 0.464, 0.4402, 0.9048], ["O", 0.9806, 0.9673, 0.7851], ["O", 0.3681, 0.3518, 0.9901], ["O", 0.4775, 0.8732, 0.5626], ["O", 0.2451, 0.4656, 0.8842], ["O", 0.0798, 0.2192, 0.9605], ["O", 0.229, 0.9327, 0.771], ["Hf", 0.9219, 0.7777, 0.6397], ["Hf", 0.3897, 0.5767, 0.87], ["O", 0.8468, 0.4729, 0.7342], ["O", 0.7491, 0.8452, 0.4878], ["O", 0.6949, 0.3133, 0.7241], ["O", 0.7611, 0.7235, 0.6579], ["O", 0.1191, 0.4876, 0.4943], ["O", 0.2309, 0.571, 0.5708], ["Hf", 0.6943, 0.1318, 0.6227], ["O", 0.0474, 0.8736, 0.6684], ["O", 0.0907, 0.7177, 0.8839], ["O", 0.3923, 0.7819, 0.7434], ["O", 0.519, 0.7953, 0.6535], ["Hf", 0.2825, 0.5044, 0.6292], ["Hf", 0.3872, 0.0986, 0.889], ["Hf", 0.6146, 0.1353, 0.7271], ["O", 0.2956, 0.1329, 0.7391], ["O", 0.5869, 0.9883, 0.6235], ["Hf", 0.5728, 0.3547, 0.86], ["O", 0.9423, 0.6698, 0.703], ["O", 0.7227, 0.0601, 0.6842], ["O", 0.0779, 0.6698, 0.9706], ["Hf", 0.6897, 0.6731, 0.8263], ["O", 0.1316, 0.1284, 0.4647], ["O", 0.3078, 0.9201, 0.6758], ["Hf", 0.3691, 0.9673, 0.7312], ["Hf", 0.3807, 0.2017, 0.7921], ["O", 0.5448, 0.7508, 0.9504], ["O", 0.1485, 0.7408, 0.7288], ["O", 0.0389, 0.338, 0.7212], ["Hf", 0.8097, 0.4753, 0.9009], ["O", 0.3167, 0.1978, 0.6585], ["Hf", 0.0748, 0.3626, 0.7842], ["O", 0.6557, 0.8546, 0.8372], ["O", 0.9357, 0.442, 0.659], ["O", 0.5441, 0.6834, 0.8667], ["Hf", 0.2745, 0.4402, 0.5221], ["O", 0.0754, 0.7567, 0.8028], ["O", 0.4493, 0.2098, 0.9367], ["O", 0.8538, 0.7145, 0.786], ["O", 0.8559, 0.8935, 0.7147]]}, "structure_after_r2scan": {"lattice_angstrom": [[11.361, 0.0, 0.0], [0.0, 11.361, 0.0], [0.0, 0.0, 31.883]], "sites_fractional": [["Ge", 0.0206, 0.0359, 0.4435], ["Ge", 0.2366, 0.2311, 0.4433], ["Ge", 0.011, 0.472, 0.4505], ["Ge", 0.2686, 0.7888, 0.4487], ["Ge", 0.4925, 0.9785, 0.4426], ["Ge", 0.791, 0.28, 0.4421], ["Ge", 0.5088, 0.5381, 0.45], ["Ge", 0.7233, 0.7382, 0.4462], ["Ge", 0.1311, 0.3718, 0.3987], ["Ge", 0.3834, 0.1262, 0.4021], ["Ge", 0.1243, 0.884, 0.403], ["Ge", 0.3711, 0.6375, 0.4034], ["Ge", 0.6256, 0.3863, 0.4081], ["Ge", 0.884, 0.1378, 0.396], ["Ge", 0.626, 0.8692, 0.3969], ["Ge", 0.8855, 0.6254, 0.4105], ["Ge", 0.0075, 0.2557, 0.3524], ["Ge", 0.2532, 0.0031, 0.357], ["Ge", 0.0004, 0.7504, 0.3596], ["Ge", 0.2537, 0.5046, 0.3572], ["Ge", 0.5066, 0.2565, 0.3588], ["Ge", 0.7531, 0.0032, 0.3562], ["Ge", 0.4962, 0.7496, 0.3545], ["Ge", 0.7548, 0.5056, 0.3605], ["Ge", 0.125, 0.125, 0.3118], ["Ge", 0.375, 0.375, 0.3118], ["Ge", 0.125, 0.625, 0.3118], ["Ge", 0.375, 0.875, 0.3118], ["Ge", 0.625, 0.125, 0.3118], ["Ge", 0.875, 0.375, 0.3118], ["Ge", 0.625, 0.625, 0.3118], ["Ge", 0.875, 0.875, 0.3118], ["Ge", 0.0, 0.0, 0.2672], ["Ge", 0.25, 0.25, 0.2672], ["Ge", 0.0, 0.5, 0.2672], ["Ge", 0.25, 0.75, 0.2672], ["Ge", 0.5, 0.0, 0.2672], ["Ge", 0.75, 0.25, 0.2672], ["Ge", 0.5, 0.5, 0.2672], ["Ge", 0.75, 0.75, 0.2672], ["Ge", 0.125, 0.375, 0.2227], ["Ge", 0.375, 0.125, 0.2227], ["Ge", 0.125, 0.875, 0.2227], ["Ge", 0.375, 0.625, 0.2227], ["Ge", 0.625, 0.375, 0.2227], ["Ge", 0.875, 0.125, 0.2227], ["Ge", 0.625, 0.875, 0.2227], ["Ge", 0.875, 0.625, 0.2227], ["Ge", 0.0, 0.25, 0.1782], ["Ge", 0.25, 0.0, 0.1782], ["Ge", 0.0, 0.75, 0.1782], ["Ge", 0.25, 0.5, 0.1782], ["Ge", 0.5, 0.25, 0.1782], ["Ge", 0.75, 0.0, 0.1782], ["Ge", 0.5, 0.75, 0.1782], ["Ge", 0.75, 0.5, 0.1782], ["Ge", 0.125, 0.125, 0.1336], ["Ge", 0.375, 0.375, 0.1336], ["Ge", 0.125, 0.625, 0.1336], ["Ge", 0.375, 0.875, 0.1336], ["Ge", 0.625, 0.125, 0.1336], ["Ge", 0.875, 0.375, 0.1336], ["Ge", 0.625, 0.625, 0.1336], ["Ge", 0.875, 0.875, 0.1336], ["Ge", 0.9914, 0.0077, 0.0888], ["Ge", 0.2548, 0.2414, 0.0887], ["Ge", 0.0004, 0.5011, 0.0912], ["Ge", 0.2506, 0.7473, 0.089], ["Ge", 0.5002, 0.001, 0.087], ["Ge", 0.7471, 0.2446, 0.0858], ["Ge", 0.5037, 0.4986, 0.0867], ["Ge", 0.745, 0.7491, 0.0883], ["Ge", 0.1169, 0.3643, 0.0504], ["Ge", 0.3748, 0.1183, 0.0384], ["Ge", 0.1133, 0.8723, 0.0502], ["Ge", 0.374, 0.623, 0.0417], ["Ge", 0.617, 0.3634, 0.0396], ["Ge", 0.8623, 0.1135, 0.0366], ["Ge", 0.6185, 0.8708, 0.041], ["Ge", 0.8696, 0.6172, 0.0467], ["Ge", 0.9799, 0.2681, 0.0017], ["Ge", 0.2414, 0.9714, 0.0016], ["Ge", 0.9844, 0.7552, 0.0066], ["Ge", 0.2702, 0.4577, 0.0095], ["Ge", 0.5038, 0.232, 0.9888], ["Ge", 0.767, 0.9471, 0.9888], ["Ge", 0.466, 0.7751, 0.9965], ["Ge", 0.772, 0.4725, 0.0012], ["O", 0.1714, 0.5293, 0.7496], ["Hf", 0.2419, 0.8452, 0.9061], ["O", 0.4587, 0.32, 0.7385], ["O", 0.2991, 0.6802, 0.9209], ["O", 0.8839, 0.3778, 0.9782], ["O", 0.1663, 0.983, 0.9511], ["O", 0.7362, 0.0883, 0.7701], ["O", 0.4053, 0.935, 0.9049], ["Hf", 0.9242, 0.0607, 0.681], ["O", 0.2069, 0.7603, 0.499], ["O", 0.7245, 0.0459, 0.5582], ["Hf", 0.2544, 0.7734, 0.7866], ["O", 0.2245, 0.2195, 0.9018], ["Hf", 0.7765, 0.014, 0.5002], ["O", 0.5755, 0.241, 0.6607], ["O", 0.7011, 0.9594, 0.9356], ["O", 0.304, 0.7874, 0.8501], ["Hf", 0.8744, 0.3319, 0.6979], ["Hf", 0.5424, 0.0445, 0.5513], ["Hf", 0.3431, 0.4891, 0.7667], ["O", 0.6391, 0.5534, 0.6839], ["Hf", 0.979, 0.8247, 0.7548], ["Hf", 0.1689, 0.7429, 0.558], ["O", 0.2559, 0.8351, 0.6014], ["O", 0.2027, 0.4581, 0.9582], ["O", 0.2862, 0.2962, 0.4901], ["O", 0.1997, 0.4251, 0.6679], ["O", 0.5826, 0.215, 0.5796], ["O", 0.7362, 0.5417, 0.9526], ["O", 0.0823, 0.1354, 0.6733], ["O", 0.7198, 0.3263, 0.8977], ["Hf", 0.7713, 0.6371, 0.7129], ["O", 0.7028, 0.4964, 0.8438], ["O", 0.3448, 0.6708, 0.6591], ["O", 0.4445, 0.4331, 0.6392], ["O", 0.8799, 0.3244, 0.7985], ["O", 0.4593, 0.4442, 0.8151], ["O", 0.5031, 0.0937, 0.7776], ["O", 0.3175, 0.375, 0.5773], ["Hf", 0.4254, 0.2605, 0.6095], ["Hf", 0.6778, 0.8971, 0.6722], ["O", 0.0034, 0.7683, 0.5732], ["Hf", 0.4906, 0.7001, 0.6989], ["O", 0.4144, 0.5124, 0.494], ["O", 0.6826, 0.5954, 0.773], ["O", 0.6495, 0.7742, 0.72], ["O", 0.6144, 0.2829, 0.8088], ["Hf", 0.1978, 0.241, 0.6947], ["O", 0.9058, 0.1745, 0.7291], ["O", 0.8962, 0.3743, 0.4676], ["Hf", 0.0606, 0.5371, 0.6937], ["Hf", 0.6401, 0.0473, 0.8214], ["O", 0.0101, 0.5223, 0.8172], ["O", 0.6199, 0.6365, 0.4685], ["Hf", 0.153, 0.0649, 0.8146], ["O", 0.564, 0.0696, 0.8785], ["O", 0.3178, 0.1287, 0.8263], ["O", 0.1952, 0.0012, 0.8746], ["O", 0.896, 0.1163, 0.9301], ["Hf", 0.7349, 0.1446, 0.914], ["O", 0.8484, 0.2201, 0.6473], ["O", 0.8838, 0.8466, 0.9774], ["O", 0.9464, 0.0009, 0.4904], ["Hf", 0.9044, 0.1434, 0.798], ["O", 0.0147, 0.1201, 0.8541], ["O", 0.7817, 0.1125, 0.8489], ["Hf", 0.3233, 0.3647, 0.9202], ["Hf", 0.0732, 0.1142, 0.9148], ["O", 0.833, 0.9701, 0.6287], ["O", 0.7535, 0.1754, 0.48], ["O", 0.4383, 0.5378, 0.7183], ["O", 0.3387, 0.6241, 0.8041], ["Hf", 0.9792, 0.6719, 0.8441], ["O", 0.4324, 0.2691, 0.8644], ["O", 0.6421, 0.1805, 0.9669], ["Hf", 0.1333, 0.5892, 0.923], ["O", 0.3348, 0.8562, 0.9809], ["O", 0.5678, 0.0301, 0.4891], ["O", 0.1249, 0.6424, 0.648], ["O", 0.396, 0.0863, 0.5883], ["O", 0.2573, 0.3469, 0.7888], ["O", 0.3817, 0.8875, 0.4646], ["O", 0.5373, 0.995, 0.7081], ["Hf", 0.5691, 0.8712, 0.9], ["O", 0.9797, 0.5268, 0.8995], ["O", 0.8123, 0.6642, 0.8728], ["O", 0.0797, 0.2109, 0.7885], ["Hf", 0.1991, 0.7999, 0.6675], ["Hf", 0.7349, 0.4145, 0.7836], ["Hf", 0.416, 0.92, 0.6167], ["Hf", 0.5431, 0.4045, 0.6905], ["O", 0.4661, 0.4754, 0.9025], ["O", 0.0062, 0.9893, 0.7835], ["O", 0.3849, 0.3723, 0.9841], ["O", 0.4843, 0.8863, 0.5618], ["O", 0.2451, 0.4915, 0.8797], ["O", 0.0796, 0.2266, 0.9632], ["O", 0.2658, 0.9465, 0.7833], ["Hf", 0.9208, 0.8192, 0.6244], ["Hf", 0.3805, 0.6156, 0.8674], ["O", 0.8404, 0.4786, 0.7372], ["O", 0.7496, 0.846, 0.4846], ["O", 0.6948, 0.3225, 0.7246], ["O", 0.7878, 0.7456, 0.6561], ["O", 0.1158, 0.4916, 0.492], ["O", 0.2331, 0.5838, 0.5692], ["Hf", 0.7021, 0.1408, 0.6206], ["O", 0.0488, 0.8898, 0.6555], ["O", 0.0905, 0.7416, 0.8887], ["O", 0.3956, 0.7943, 0.7406], ["O", 0.53, 0.8083, 0.6505], ["Hf", 0.289, 0.521, 0.6274], ["Hf", 0.3664, 0.1084, 0.8876], ["Hf", 0.6199, 0.1476, 0.7267], ["O", 0.2884, 0.143, 0.7363], ["O", 0.59, 0.0043, 0.6239], ["Hf", 0.5696, 0.3804, 0.8637], ["O", 0.9512, 0.6743, 0.7171], ["O", 0.7276, 0.0725, 0.6845], ["O", 0.0793, 0.6773, 0.9732], ["Hf", 0.6963, 0.6946, 0.8262], ["O", 0.1331, 0.1286, 0.4631], ["O", 0.3166, 0.9363, 0.6752], ["Hf", 0.3733, 0.9882, 0.7328], ["Hf", 0.4167, 0.2526, 0.7977], ["O", 0.5404, 0.7672, 0.9482], ["O", 0.151, 0.799, 0.7284], ["O", 0.0457, 0.3592, 0.7221], ["Hf", 0.8095, 0.4937, 0.9009], ["O", 0.3206, 0.2168, 0.6546], ["Hf", 0.0776, 0.3898, 0.7841], ["O", 0.6551, 0.877, 0.837], ["O", 0.9289, 0.4683, 0.6628], ["O", 0.5456, 0.7017, 0.8645], ["Hf", 0.2721, 0.4468, 0.5197], ["O", 0.0867, 0.7615, 0.8044], ["O", 0.4262, 0.2078, 0.9387], ["O", 0.8602, 0.7505, 0.7986], ["O", 0.8762, 0.9148, 0.7141]]}, "definitions": "The barrier for holes is the channel's valence edge less the insulator's, and that for electrons is the insulator's conduction edge less the channel's. By our own rule, the glass's valence edge passes over one filled level for every 20 anions, which in oxides usually puts it 0.2 to 0.7 eV under the highest, and with nitrogen can put it further. Its conduction edge passes over up to as many empty levels that are spread over fewer than ten atoms.", "run_times": ["r²SCAN and HSE06 on the channel's crystal in our DFT code (8 atoms): 44 s on 16 vCPUs (Intel Xeon).", "melt, quench and vibrations of the glass with PET-MAD, 6 runs (99 atoms): 858 to 1,550 s each on 4 vCPUs (AMD EPYC, Intel Xeon).", "r²SCAN relaxation of the glass in our DFT code, 6 runs (99 atoms): 121 to 575 s each on 16 vCPUs (AMD EPYC, Intel Xeon).", "levels of the glass in our DFT code, once with HSE06 and twice with dielectric-dependent PBE0, 6 runs (99 atoms): 457 to 883 s each on 16 vCPUs (AMD EPYC, Intel Xeon).", "melt and quench of the insulator on the channel with PET-MAD, 10 runs (227 atoms): 602 to 954 s each on 16 vCPUs (AMD EPYC, Intel Xeon).", "r²SCAN relaxation of the stack in our DFT code, 10 runs (227 atoms): 292 to 661 s each on 16 vCPUs (AMD EPYC, Intel Xeon)."]}